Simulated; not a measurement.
{"formula": "YRhPdGe2", "space_group": "P4/nmm", "property": "electric field gradients and quadrupole couplings", "method": {"name": "r²SCAN", "program": "our DFT code", "known_error": "In our tests on 74 crystals, 83 quadrupole couplings of various elements lay typically 10% from the measured ones, and within 25% four times in five, though small ones can be far off."}, "notes": ["The gradients are for atoms at rest. Vzz is the tensor's principal value of largest size. A coupling is the size of eQVzz/h, for the isotope's tabulated quadrupole moment Q (Stone, IAEA, INDC(NDS)-0833, 2021). A site's number counts its element's sites in the structure's order.", "The gradient at Pd is what is left of large parts that cancel. In our repeats of gradients over 0.3 × 10²¹ V/m² that passed our other checks, our DFT code's and VASP's sizes differed by over a quarter at 3 of 36 sites of Pd and 12 of 55 of Pt."], "caution": "Some of these results are doubtful; see the notes after them.", "values": {"sites": {"Y": {"Vzz_1e21_V_per_m2": 1.83, "asymmetry": 0.0}, "Rh": {"Vzz_1e21_V_per_m2": 0.59, "asymmetry": 0.0}, "Pd": {"Vzz_1e21_V_per_m2": -1.94, "asymmetry": 0.0, "isotope": "105Pd", "quadrupole_coupling_size_MHz": 30.9, "highest_NQR_line_MHz": 9.28}, "Ge1": {"Vzz_1e21_V_per_m2": -8.88, "asymmetry": 0.0, "Vzz_axis": "along c", "isotope": "73Ge", "quadrupole_coupling_size_MHz": 42.1, "highest_NQR_line_MHz": 7.02}, "Ge2": {"Vzz_1e21_V_per_m2": -2.99, "asymmetry": 0.0, "Vzz_axis": "along c (towards a neighbouring Pd)", "isotope": "73Ge", "quadrupole_coupling_size_MHz": 14.2, "highest_NQR_line_MHz": 2.36}}}, "structure": {"origin_choice": 2, "cell": {"a": 4.129, "c": 10.487}, "sites": [["Y", "2c", 0.25, 0.25, 0.2461], ["Rh", "2a", 0.75, 0.25, 0], ["Pd", "2c", 0.25, 0.25, 0.641], ["Ge", "2b", 0.75, 0.25, 0.5], ["Ge", "2c", 0.25, 0.25, 0.8733]], "relaxed_in": "r²SCAN", "starting_structure": "a guess, made by putting other elements into another crystal's structure, and relaxing or resizing it with learned potentials"}, "ground_state": {"method": "r²SCAN", "program": "our DFT code", "energy_above_hull_meV_per_atom": 24, "magnetic_order": "none"}, "notes_on_the_results": {"notes": ["By Löwdin's projections, Ge1's p orbital along the axis of Vzz holds 1.13 electrons, and the two across it 0.88 each on average; Ge2's p orbital along the axis of Vzz holds 1.03 electrons, and the two across it 0.99 each on average. These counts move charge from anions to cations, so they compare only between sites with like neighbours, and to about 0.03 electron. In our tests such counts followed large changes of a gradient, but not always those of about 10%.", "At Y, Rh and Pd, a coarser mesh of k-points may change the gradient by up to a quarter, or by 0.04 × 10²¹ V/m² where it is small."]}, "run_times": {"this_property": ["Our DFT code, r²SCAN single point with electric field gradients (10 atoms, 2,250 k-points): 17 s on 16 vCPUs (AMD EPYC).", "Our DFT code, r²SCAN single point with electric field gradients (10 atoms, 1,014 k-points): 30 s on 4 vCPUs (AMD EPYC).", "Our DFT code, r²SCAN single point (10 atoms, 486 k-points): 25 s on 4 vCPUs (AMD EPYC).", "Together these used 8.2 vCPU-minutes."]}}